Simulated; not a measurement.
{"fragment": "CH3", "formula": "CH3", "covered_by": "CH2CHCH2*, 3 in the cell, or 3.0 a nm²", "face": "RhAl(110)", "about": "Part of a network of reactions for the thermal atomic layer deposition of RhAl on itself. The slab was cut from the crystal at rev-vdW-DF2's lattice (a = 2.990 Å), and is 6.4 Å thick, with its lowest 50% of atoms held and Al and Rh outermost. In rev-vdW-DF2 it had the lowest surface energy of 8 endings of 5 low-index faces that aren't polar, each in its smallest cell, at chemical potentials midway between those of the film's equilibria with its two neighbouring solids. In rev-vdW-DF2's tests of this slab with Cl, CO and an adatom, a finer k-mesh than the energies' moved an energy of adsorption by up to 0.04 eV (2.3%), a wider cell (where the site was the same) by 0.009 eV (0.5%), and more held layers by 0.06 eV (3.7%), where the percentages are of those energies' mean size.", "method": "Plane-wave PAW DFT in our DFT code. rev-vdW-DF2 made the structures and vibrations, from starts that learned potentials proposed, and r²SCAN+rVV10, optB88-vdW and RPBE are single points on those structures. optB88-vdW is close kin to rev-vdW-DF2, so their agreement shows little. RPBE has no dispersion, so it binds large fragments too weakly, to the slab and to each other. A star marks what is adsorbed. Energies are electronic, with no zero-point energy unless they say so. PET-MAD ran with D3 dispersion. The slab is Al32Rh32, with its lowest 32 atoms held, in a cell of 1.01 nm² by 22.5 Å, with a dipole correction. Its k-mesh is 2×2 shifted for structures and 3×3 for energies, which are extrapolated from a Gaussian smearing of 0.2 eV. Each energy had a search for lower electronic states. rev-vdW-DF2's also tested for a magnet, and the other methods have spin only where it found one. In a bond or a structure the slab's atoms are marked (s) and the layer's (l), and z is from the slab's highest atom under the layer alone. Atoms count as bonded within 1.22 times the sum of their covalent radii plus 0.1 Å, and hollows of different stacking aren't told apart. Wavenumbers are with the slab held still, so by the reduced mass the stretch of a bond to one of its atoms is too low, by up to about half where that atom is much the lighter. The layer is held still too, so the stretch of a heavy atom's bond to one of its light atoms can be several times too low. The layer's copies are spectators, and whatever the equation names is added to them. Every structure has that same count, which stay whole on the slab but are arranged anew, and its energy is taken against the layer alone, as its own search arranged it, which needn't be the lowest way. What is added can squeeze the spectators into the rest of a small cell, which can cost more than on a wide face at this coverage. Only a metal atom that is added, bare or in a complex, may bond to spectators, and not if one of its ligands is their like. Any other bond to one counts as another species, and so as another step. Whether such a layer would form, or last at a process's temperature, isn't tested here.", "the_layer_alone_in_rev-vdW-DF2": {"copies_by_their_bonds": {"C to 1 Rh (×3)": 3}}, "known_errors": ["Against 9 binding energies of H, O and small molecules on Ru, Rh and Ir, derived from measurements, the mean absolute error was 0.33 eV (29% of the mean size) in rev-vdW-DF2, 0.49 (43%) in r²SCAN+rVV10, 0.33 (29%) in optB88-vdW and 0.29 (25%) in RPBE. In rev-vdW-DF2, all of them were too strong. RPBE's error is mostly that of NH₃ and two alkanes, which it binds too weakly or not at all. In rev-vdW-DF2, 7 differences between them of over 0.2 eV (0.61 on average) were 25% off, and 100% had the right sign. So rev-vdW-DF2 missed our pass mark (0.2 eV and 25%, with differences under 50% off and 85% right in sign). Trends between faces are barely tested. No measured case had a halogen, a precursor or a large ligand, or was on Mo or a compound.", "That check is of clean faces. Among spectators only two values were checked, water's binding among O on Ru and CO's barrier to burning among O on Rh (with 0.44 of a layer, against the measured 0.5), and the mean absolute error was 0.18 eV (20% of the mean size) in rev-vdW-DF2, 0.33 (37%) in r²SCAN+rVV10, 0.18 (21%) in optB88-vdW and 0.27 (30%) in RPBE. These are too few for a pass.", "A lower arrangement may exist. A fragment that is no step's reactant has seldom had such a start.", "Of 161 random states and tops on covered faces, a search twice as long from another seed found one lower by over 0.1 eV for 29 (18%), by 1.12 eV at most, and only a higher one for 25. It found one for 1 of the 2 that had none.", "In 14 random cases with no spin in the narrower cells, VASP's r²SCAN+rVV10 gave the saddles' heights over their two ends within 0.008 eV of this program's on average (1.0% of their mean size), and 0.04 eV at worst."], "search": "The learned potential PET-MAD relaxed 72 starts, and then 32 changes to the lowest. Some were set aside, as it bonded to a spectator (10 starts); a spectator broke up (7 starts). Another learned potential relaxed the lowest again. DFT relaxed 5 of the proposed structures.", "reaction": "CH3(g) → CH3*", "its_energy_eV": {"covered": {"rev-vdW-DF2": -1.86, "r²SCAN+rVV10": -1.73, "optB88-vdW": -1.84, "RPBE": -1.31, "range": "0.55 eV, 33% of their mean size (0.13 eV without RPBE)", "signs": "agree"}, "clean": {"rev-vdW-DF2": -1.93, "r²SCAN+rVV10": -1.9, "optB88-vdW": -1.83, "RPBE": -1.36}}, "rise_from_the_clean_face_eV": {"rev-vdW-DF2": 0.07, "r²SCAN+rVV10": 0.17, "optB88-vdW": -0.01, "RPBE": 0.04, "range": "0.18 eV, of values near zero (0.18 eV without RPBE)", "signs": "too near zero to tell"}, "in_rev-vdW-DF2": {"bonded": "C to 1 Rh", "bonded_on_the_clean_face": "C to 1 Al and 2 Rh", "bonds_to_the_slab_Å": {"C1–Rh(s)": [2.18]}, "own_bonds_Å": {"C1–H2": 1.1, "C1–H3": 1.1, "C1–H4": 1.1}, "bader_charge_e": -0.26, "bader_charges_e": {"C1": -0.17, "H2": -0.03, "H3": -0.03, "H4": -0.02}, "work_function_eV": {"the_layer_alone": 3.93, "with_it": 3.91}, "wavenumbers_cm-1": "80 98 133 408 675 694 1124 1395 1415 2930 2998 3020", "to_the_nearest_spectators_Å": ["H2–H(l) 2.33", "H2–H(l) 2.44", "H3–H(l) 2.47"], "structure_Å": "C1 0.00 0.00 2.14; H2 1.02 -0.12 2.54; H3 -0.40 0.95 2.53; H4 -0.62 -0.82 2.52; Rh(s) 0.08 0.06 -0.04; H(l) 2.89 -1.50 2.46; H(l) 2.08 2.08 2.54; H(l) -0.92 3.35 2.30"}, "run_times": ["a search for a fragment's layers with the learned potential PET-MAD (144 atoms): 6,071 s on 16 vCPUs (AMD EPYC).", "anneals by molecular dynamics, and relaxations with a learned potential, and not DFT (88 atoms): 100 s on one shared H100.", "relaxations with a learned potential, and not DFT, 2 runs (88 to 92 atoms): 2 s each on one shared H100.", "rev-vdW-DF2 relaxation of a slab in our DFT code, 9 runs (88 to 92 atoms): 48 to 197 s each on 16 vCPUs (AMD EPYC, Intel Xeon).", "rev-vdW-DF2 single point on a slab in our DFT code, with a search for lower electronic states, 5 runs (88 to 92 atoms): 19 to 280 s each on 16 vCPUs (AMD EPYC, Intel Xeon).", "a search for a fragment's poses with the learned potential PET-MAD (68 atoms): 46 s on 16 vCPUs (AMD EPYC).", "a search for a fragment's poses among spectators with the learned potential PET-MAD (92 atoms): 333 s on 16 vCPUs (AMD EPYC).", "r²SCAN+rVV10 single point on a slab in our DFT code, with a search for lower electronic states, 2 runs (88 to 92 atoms): 96 to 98 s each on 16 vCPUs (AMD EPYC).", "optB88-vdW single point on a slab in our DFT code, with a search for lower electronic states, 2 runs (88 to 92 atoms): 35 to 47 s each on 16 vCPUs (AMD EPYC, Intel Xeon).", "RPBE single point on a slab in our DFT code, with a search for lower electronic states, 2 runs (88 to 92 atoms): 30 to 84 s each on 16 vCPUs (AMD EPYC, Intel Xeon).", "rev-vdW-DF2 force constants of an adsorbate by finite differences in our DFT code (92 atoms): 294 s on 16 vCPUs (Intel Xeon)."]}